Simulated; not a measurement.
{"formula": "K3LaAc2S6", "space_group": "C2/m", "property": "spin–orbit splittings at the band edges", "method": {"name": "r²SCAN with spin–orbit coupling", "program": "dft", "known_error": "In our tests on 11 semiconductors with no atom heavier than tellurium, r²SCAN's split-off energies were typically 5% under the measured ones (in Carrier and Wei, arXiv:cond-mat/0403409), while its gaps are usually too narrow, and its spin splittings have had only one test against measurement (Sakano et al., arXiv:1205.3005)."}, "notes": ["The bands, and so the gap, were made self-consistent with spin–orbit coupling, with no atom moved.", "The crystal has an inversion, which with time reversal keeps every level twofold, so no band's spins are split.", "Coordinates of k are in the reciprocal axes of the conventional cell.", "The remaining notes are on the crystal's structure and ground state.", "The gap in r²SCAN+rVV10 is typically 20 to 30% too narrow, by our tests."], "values": {"r²SCAN_gap_without_the_coupling_eV": 3.14, "r²SCAN_gap_with_the_coupling_eV": 3.08, "valence_top_at": "Γ", "conduction_bottom_at": "zone-boundary point k = (0.5, 0.5, 0)", "valence_spin_splitting_meV": 0, "valence_spin_splitting_coefficient_α_eV_Å": 0, "conduction_spin_splitting_meV": 0, "conduction_spin_splitting_coefficient_α_eV_Å": 0}, "structure": {"cell": {"a": 19.249, "b": 4.363, "c": 8.856, "beta": 104.42}, "sites": [["K", "2a", 0, 0, 0], ["K", "4i", 0.3336, 0, 0.6663], ["La", "2c", 0, 0, 0.5], ["Ac", "4i", 0.3344, 0, 0.1691], ["S", "4i", 0.1565, 0, 0.5964], ["S", "4i", 0.1733, 0, 0.0664], ["S", "4i", 0.4941, 0, 0.276]], "relaxed_in": "r²SCAN+rVV10", "starting_structure": "a calculated one from the Alexandria database"}, "ground_state": {"method": "r²SCAN+rVV10", "program": "dft", "energy_above_hull_meV_per_atom": 3, "magnetic_order": "none"}, "notes_on_the_results": {"notes": ["Without the coupling, neither edge is a threefold level that lies clear of the other bands, so no split-off energy is given."]}, "run_times": {"this_property": ["r²SCAN single point, 2 runs (12 atoms): 15 s (24 k-points) and 37 s (120 k-points) on 4 vCPUs (Intel Xeon).", "r²SCAN single point with band energies (12 atoms, 24 k-points, bands at 64 k-points): 7 s on 16 vCPUs (AMD EPYC).", "r²SCAN single point with band energies, 2 runs (12 atoms, 24 k-points): 18 s (bands at 33 k-points) and 20 s (bands at 11 k-points) on 4 vCPUs (Intel Xeon).", "r²SCAN+SOC single point with band energies (12 atoms, 24 k-points, with a search for the band edges over many further k-points): 2.7 min on 16 vCPUs (AMD EPYC).", "Together these used 51 vCPU-minutes."]}}